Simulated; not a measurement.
{"guest": "Ru", "face": "RuAl(110)", "about": "Ru in place of Al, from the face inwards. That bears on whether it gathers at the face of a growing film of RuAl, or is buried in it. The face was cut from the crystal with a = 2.99 Å, with Al and Ru outermost. In r²SCAN+rVV10 a thinner clean slab has a lower magnetic state, which isn't used.", "method": "Plane-wave PAW DFT in VASP 6.6.1, with its usual datasets at 450 eV. rev-vdW-DF2 made the structures, from the proposals of the learned potential PET-MAD. RPBE, BEEF-vdW and r²SCAN+rVV10 are single points on those, with all lengths scaled to each one's own lattice. The face is an ideal one, in a small cell with no other defect, and energies are electronic unless they say otherwise. The slab is Al36Ru36, 10.6 Å thick with its lowest 24 atoms held, in a cell of 0.76 nm² by 24.1 Å. Its k-mesh is 3×3 for structures and 4×4 shifted for energies, which are extrapolated from a Gaussian smearing of 0.2 eV, and have a dipole correction. The slab's runs have no spin, and each state was tested for a magnet from one start in rev-vdW-DF2. Against rev-vdW-DF2's, lengths are +1.0% in RPBE, +0.6% in BEEF-vdW, -0.4% in r²SCAN+rVV10. The guest is counted from solid Ru, and the atom that it replaces from solid Al, which needn't be in equilibrium with this compound.", "search": "One Al atom was replaced in each of 3 of its planes. At each site, PET-MAD relaxed 32 starts up to 1.5 Å off the site, and DFT the lowest one or two that stayed within 2.4 Å of it and left the other atoms on theirs. Any structure in which whole planes of the film had slid was set aside, even if lower, since these values are for the unfaulted film. The guest may be lower between the atoms, on top of the face, or where a neighbour has filled the site, none of which is sought here, and nor is any barrier.", "known_errors": ["Our check against measurements, mostly quoted ones, had only lone atoms in pure metals, with no halogen and only two on a lattice site. It added the interstitials' zero-point energies. For the deepest H's energy against the enthalpy of solution in the bulk, in 14 cases (H), rev-vdW-DF2 was off by a mean 0.11 eV (24% of their mean size), and by 21% in the changes between them, which met our mark. The first figure is 42% in RPBE, 52% in BEEF-vdW and 23% in r²SCAN+rVV10. For the face's state against the deepest, beside the enthalpy of segregation, in 15 cases (C, S, Si and H), rev-vdW-DF2 was off by a mean 0.29 eV (23% of their mean size), and by 56% in the changes between them, which missed our mark. The first figure is 25% in RPBE, 25% in BEEF-vdW and 30% in r²SCAN+rVV10. Those on a lattice site were off by 0.70 eV (50%) and 0.75 eV (79%), against measurements that we had marked beforehand as weak.", "In random samples, the differences between a case's states and tops moved by a mean 0.01 eV (1% of their mean size) and at most 0.10 eV, in 174 cases, with two more k-points each way in rev-vdW-DF2. Lone atoms' formation energies then moved by a mean 0.01 eV (1% of their mean size) and at most 0.14 eV, in 171 cases. The Bader charges' grid wasn't tested.", "Our DFT code, a second code with its own datasets, differed on the energies between states and tops by a mean 0.02 eV (1% of their mean size) and at most 0.14 eV, in 122 cases, and in r²SCAN+rVV10 by a mean 0.02 eV (1% of their mean size) and at most 0.15 eV, in 122 cases. It didn't repeat the formation energies.", "On lattice sites, a larger slab moved those differences in rev-vdW-DF2 by a mean 0.11 eV (13% of their mean size) and at most 0.53 eV, in 18 cases, and the formation energies by a mean 0.09 eV (5% of their mean size) and at most 0.59 eV, in 20 cases.", "Between the atoms, a larger slab moved those differences in rev-vdW-DF2 by a mean 0.08 eV (4% of their mean size) and at most 0.37 eV, in 9 cases, and the formation energies by a mean 0.05 eV (4% of their mean size) and at most 0.20 eV, in 9 cases.", "With three times the starts, on the same potential, 1 of 119 states and 1 of 15 tops were new or over 0.05 eV lower."], "sites": [{"site_under_the_outermost_atoms_Å": 0.0, "the_guest_lies": "in the site", "formation_energy_eV": {"rev-vdW-DF2": 2.15, "RPBE": 2.03, "BEEF-vdW": 2.1, "r²SCAN+rVV10": 2.3, "range": "0.27 eV, 13% of their mean size", "signs": "agree"}, "energy_over_that_at_4.2_Å_eV": {"rev-vdW-DF2": -0.03, "RPBE": -0.09, "BEEF-vdW": -0.1, "r²SCAN+rVV10": -0.04, "range": "0.07 eV, of values near zero", "signs": "too near zero to tell"}, "in_rev-vdW-DF2": {"move_off_the_site_Å": 0.02, "height_over_the_clean_face's_outermost_atoms_Å": -0.02, "nearest_neighbours_Å": {"Ru": [2.55, 2.55, 2.57, 2.57, 2.58, 2.58], "Al": [2.97, 2.97, 3.0, 3.0]}, "bader_charge_e": -0.12, "largest_move_of_a_film_atom_Å": 0.1, "it_and_its_neighbours_Å": "Ru 0.00 0.00 -0.02; Ru 0.50 -1.42 -2.08; Ru -0.50 1.42 -2.08; Ru 2.48 -0.69 -0.04; Ru -2.48 0.69 -0.04; Ru 1.48 2.11 -0.04; Ru -1.48 -2.11 -0.04; Al -1.00 2.79 0.09; Al 1.00 -2.79 0.09; Al 2.00 0.70 -2.14; Al -2.00 -0.70 -2.14"}}, {"site_under_the_outermost_atoms_Å": 2.1, "the_guest_lies": "in the site", "formation_energy_eV": {"rev-vdW-DF2": 2.17, "RPBE": 2.12, "BEEF-vdW": 2.21, "r²SCAN+rVV10": 2.37, "range": "0.25 eV, 11% of their mean size", "signs": "agree"}, "energy_over_that_at_4.2_Å_eV": {"rev-vdW-DF2": -0.01, "RPBE": 0.0, "BEEF-vdW": 0.01, "r²SCAN+rVV10": 0.03, "range": "0.04 eV, of values near zero", "signs": "too near zero to tell"}, "in_rev-vdW-DF2": {"move_off_the_site_Å": 0.2, "height_over_the_clean_face's_outermost_atoms_Å": -1.92, "nearest_neighbours_Å": {"Ru": [2.52, 2.52, 2.6, 2.6, 2.6, 2.6, 2.73, 2.73], "Al": [2.85, 2.85, 3.0, 3.0]}, "bader_charge_e": -0.08, "largest_move_of_a_film_atom_Å": 0.13, "it_and_its_neighbours_Å": "Ru 0.00 0.00 -1.92; Ru -0.53 1.53 0.01; Ru 0.53 -1.53 0.01; Ru 1.49 2.12 -2.10; Ru -1.49 -2.12 -2.10; Ru -2.50 0.71 -2.10; Ru 2.50 -0.71 -2.10; Ru -0.49 1.39 -4.22; Ru 0.49 -1.39 -4.22; Al 1.95 0.67 0.04; Al -1.95 -0.67 0.04; Al -1.00 2.82 -2.15; Al 1.00 -2.82 -2.15"}}, {"site_under_the_outermost_atoms_Å": 4.2, "the_guest_lies": "in the site", "formation_energy_eV": {"rev-vdW-DF2": 2.17, "RPBE": 2.11, "BEEF-vdW": 2.2, "r²SCAN+rVV10": 2.34, "range": "0.23 eV, 10% of their mean size", "signs": "agree"}, "in_rev-vdW-DF2": {"move_off_the_site_Å": 0.0, "height_over_the_clean_face's_outermost_atoms_Å": -4.22, "nearest_neighbours_Å": {"Ru": [2.6, 2.6, 2.6, 2.6, 2.6, 2.6, 2.6, 2.6], "Al": [2.98, 2.98, 2.99, 2.99, 3.0, 3.0]}, "bader_charge_e": -0.06, "largest_move_of_a_film_atom_Å": 0.07, "it_and_its_neighbours_Å": "Ru 0.00 0.00 -4.22; Ru -1.49 -2.12 -4.21; Ru 1.49 2.12 -4.21; Ru 0.50 -1.42 -6.33; Ru -0.50 1.42 -6.33; Ru -2.50 0.71 -4.21; Ru 2.50 -0.71 -4.21; Ru -0.50 1.42 -2.09; Ru 0.50 -1.42 -2.09; Al -1.99 -0.70 -2.11; Al 1.99 0.70 -2.11; Al -1.00 2.82 -4.20; Al 1.00 -2.82 -4.20; Al -1.99 -0.70 -6.34; Al 1.99 0.70 -6.34"}}], "doubts": ["Some of these results are doubtful; see the notes after them."], "notes_on_the_results": {"doubts": ["The state at 2.1 Å is 0.05 eV lower with spin in rev-vdW-DF2, with a moment of 1.9 μB. Every method's energy includes that gain, and the structure wasn't relaxed with it.", "The state at 4.2 Å is 0.10 eV lower with spin in rev-vdW-DF2, with a moment of 2.1 μB. Every method's energy includes that gain, and the structure wasn't relaxed with it."]}, "run_times": ["rev-vdW-DF2 single points on a crystal at several volumes in VASP, 3 runs (1 to 2 atoms): 364 to 379 s each on 16 vCPUs (AMD EPYC).", "RPBE single points on a crystal at several volumes in VASP, 3 runs (1 to 2 atoms): 19 to 45 s each on 16 vCPUs (AMD EPYC).", "BEEF-vdW single points on a crystal at several volumes in VASP, 3 runs (1 to 2 atoms): 347 to 384 s each on 16 vCPUs (AMD EPYC).", "r²SCAN+rVV10 single points on a crystal at several volumes in VASP, 3 runs (1 to 2 atoms): 96 to 132 s each on 16 vCPUs (AMD EPYC).", "a search with the learned potential PET-MAD, 4 runs (72 atoms): 45 to 53 s each on 16 vCPUs (AMD EPYC, Intel Xeon).", "rev-vdW-DF2 relaxation of a slab in VASP, with the learned potential PET-MAD choosing the steps, 5 runs (72 atoms): 560 to 1,008 s each on 16 vCPUs (AMD EPYC, Intel Xeon).", "rev-vdW-DF2 single point on a slab in VASP, with Bader's charges by critic2, 4 runs (72 atoms): 677 to 961 s each on 16 vCPUs (AMD EPYC, Intel Xeon).", "RPBE, BEEF-vdW and r²SCAN+rVV10 single points on a slab in VASP, 4 runs (72 atoms): 2,503 to 5,316 s each on 16 vCPUs (AMD EPYC, Intel Xeon).", "rev-vdW-DF2 test for spin in VASP, 4 runs (72 atoms): 1,729 to 2,730 s each on 16 vCPUs (AMD EPYC, Intel Xeon)."]}